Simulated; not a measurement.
{"series": "A film of wurtzite Al₀.₆₇Sc₀.₃₃N (0001), 8 cation planes thick, at −2% strain, between two like electrodes", "what_changes": "both electrodes", "about": "These values are gathered from the members' own records, and the series may have further members that aren't given here. A pair of members is compared in the methods that have both. The methods disagree on it if two put it in opposite orders, each by more than any stated margin, and it's otherwise too close to tell if one is within that margin. Signs are counted likewise. A percentage is null where the mean size is within the margin. Agreement between methods doesn't show that they're right.", "quantities": [{"quantity": "the electron barrier at the top electrode, with the polarisation pointing towards it, with HSE06's band edges, in eV", "methods_and_checks": ["Each is a shorted, periodic stack at 0 K, relaxed in r²SCAN+rVV10 in VASP from one domain, with interfaces that the learned potential PET-MAD proposed. The other methods are single points on that structure. The electrodes are strained onto the film, by amounts and in cells that can differ between members. An alloy is one ordered arrangement. A stack with an electrode of pure Fe, Co or Ni has collinear spin, and any other has no spin, even if it's magnetic. A barrier is the distance from the Fermi level to the film's band edge, extrapolated to its outermost cations along the straight line of the electrostatic potential at its middle's atoms, whose slope is the field. In a polar (001) fluorite that line is fitted with a tail from each face, which falls to 31% a plane, so its field is the one that the middle would have without the faces' distortions. The values with HSE06's edges are r²SCAN+rVV10's, moved by HSE06's shift of the edge in the film's bulk, so for one bulk their changes are r²SCAN+rVV10's own. These ideal interfaces miss our marks against measured ones, which are rough, oxidised and full of defects. Our 52 barriers with HSE06's edges are a mean of 0.6 eV (28%) off, counting three that we couldn't calculate as wholly wrong, and their changes between electrodes 0.47 eV (94%), with 71% of signs right. In GaN the Fermi level always came out too near the valence band, by up to 1.2 eV. In our own tests, HSE06 in the whole stack differed from its edges alone by a mean of 0.15 eV, and by up to 0.7 (25%). An electrode twice as thick moved two stacks' barriers by up to 0.07 eV (3%), and Quantum ESPRESSO matched VASP's PBEsol barriers to a mean of 0.01 eV (under 1%). Faces of nearly the same energy can have very different barriers, and the search can miss a lower one. Between HfO₂, Hf₀.₅Zr₀.₅O₂ and ZrO₂ on one electrode, beyond the usual shift between those films, 30% of the barriers differed by over 0.25 eV (14% of their mean), and the worst by 2.5 eV, which can reverse the change on switching. So such a difference may come from the face that was found, and not from the film or electrode."], "members": [{"member": "Mo(110)", "note": "Its cell has 80 Å², with an electrode strained by up to 6%.", "HSE06's edges on r²SCAN+rVV10's line-up": 2.08}, {"member": "Pt(111)", "note": "Its cell has 27 Å², with an electrode strained by up to 1%.", "HSE06's edges on r²SCAN+rVV10's line-up": 2.82}, {"member": "Ti-ended TiN(111)", "note": "Its cell has 27 Å², with an electrode strained by up to 7%.", "HSE06's edges on r²SCAN+rVV10's line-up": 2.44}]}, {"quantity": "the electron barrier at the top electrode, with the polarisation pointing towards it, in eV", "methods_and_checks": ["Each is a shorted, periodic stack at 0 K, relaxed in r²SCAN+rVV10 in VASP from one domain, with interfaces that the learned potential PET-MAD proposed. The other methods are single points on that structure. The electrodes are strained onto the film, by amounts and in cells that can differ between members. An alloy is one ordered arrangement. A stack with an electrode of pure Fe, Co or Ni has collinear spin, and any other has no spin, even if it's magnetic. A barrier is the distance from the Fermi level to the film's band edge, extrapolated to its outermost cations along the straight line of the electrostatic potential at its middle's atoms, whose slope is the field. In a polar (001) fluorite that line is fitted with a tail from each face, which falls to 31% a plane, so its field is the one that the middle would have without the faces' distortions. These ideal interfaces miss our marks against measured ones, which are rough, oxidised and full of defects. Our 52 barriers with HSE06's edges are a mean of 0.6 eV (28%) off, counting three that we couldn't calculate as wholly wrong, and their changes between electrodes 0.47 eV (94%), with 71% of signs right. In GaN the Fermi level always came out too near the valence band, by up to 1.2 eV. In our own tests, HSE06 in the whole stack differed from its edges alone by a mean of 0.15 eV, and by up to 0.7 (25%). An electrode twice as thick moved two stacks' barriers by up to 0.07 eV (3%), and Quantum ESPRESSO matched VASP's PBEsol barriers to a mean of 0.01 eV (under 1%). Faces of nearly the same energy can have very different barriers, and the search can miss a lower one. Between HfO₂, Hf₀.₅Zr₀.₅O₂ and ZrO₂ on one electrode, beyond the usual shift between those films, 30% of the barriers differed by over 0.25 eV (14% of their mean), and the worst by 2.5 eV, which can reverse the change on switching. So such a difference may come from the face that was found, and not from the film or electrode."], "members": [{"member": "Mo(110)", "note": "Its cell has 80 Å², with an electrode strained by up to 6%.", "r²SCAN+rVV10": 1.76, "PBEsol": 1.48, "LDA": 1.42, "RPBE": 1.59, "TASK": 2.14}, {"member": "Pt(111)", "note": "Its cell has 27 Å², with an electrode strained by up to 1%.", "r²SCAN+rVV10": 2.5, "PBEsol": 2.14, "LDA": 2.09, "RPBE": 2.25, "TASK": 3.02}, {"member": "Ti-ended TiN(111)", "note": "Its cell has 27 Å², with an electrode strained by up to 7%.", "r²SCAN+rVV10": 2.12, "PBEsol": 1.81, "LDA": 1.75, "RPBE": 1.93, "TASK": 2.48}], "agreement": {"margin": 0.05, "all methods": {"on_each_member's_sign": {"agree": 3, "disagree": 0}, "on_each_pair's_order": {"agree": 3, "disagree": 0}}, "PBEsol against r²SCAN+rVV10": {"on_each_member's_sign": {"agree": 3, "disagree": 0}, "on_each_pair's_order": {"agree": 3, "disagree": 0}, "mean_difference": -0.317, "mean_absolute_difference_as_percent_of_the_mean_size": 14.9, "mean_absolute_difference_in_changes_between_members_as_percent_of_their_mean_size": 10.8}, "LDA against r²SCAN+rVV10": {"on_each_member's_sign": {"agree": 3, "disagree": 0}, "on_each_pair's_order": {"agree": 3, "disagree": 0}, "mean_difference": -0.373, "mean_absolute_difference_as_percent_of_the_mean_size": 17.6, "mean_absolute_difference_in_changes_between_members_as_percent_of_their_mean_size": 9.5}, "RPBE against r²SCAN+rVV10": {"on_each_member's_sign": {"agree": 3, "disagree": 0}, "on_each_pair's_order": {"agree": 3, "disagree": 0}, "mean_difference": -0.203, "mean_absolute_difference_as_percent_of_the_mean_size": 9.6, "mean_absolute_difference_in_changes_between_members_as_percent_of_their_mean_size": 10.8}, "TASK against r²SCAN+rVV10": {"on_each_member's_sign": {"agree": 3, "disagree": 0}, "on_each_pair's_order": {"agree": 3, "disagree": 0}, "mean_difference": 0.42, "mean_absolute_difference_as_percent_of_the_mean_size": 19.7, "mean_absolute_difference_in_changes_between_members_as_percent_of_their_mean_size": 21.6}}}, {"quantity": "the electron barrier at the top electrode, with the polarisation pointing away from it, with HSE06's band edges, in eV", "methods_and_checks": ["Each is a shorted, periodic stack at 0 K, relaxed in r²SCAN+rVV10 in VASP from one domain, with interfaces that the learned potential PET-MAD proposed. The other methods are single points on that structure. The electrodes are strained onto the film, by amounts and in cells that can differ between members. An alloy is one ordered arrangement. A stack with an electrode of pure Fe, Co or Ni has collinear spin, and any other has no spin, even if it's magnetic. A barrier is the distance from the Fermi level to the film's band edge, extrapolated to its outermost cations along the straight line of the electrostatic potential at its middle's atoms, whose slope is the field. In a polar (001) fluorite that line is fitted with a tail from each face, which falls to 31% a plane, so its field is the one that the middle would have without the faces' distortions. The values with HSE06's edges are r²SCAN+rVV10's, moved by HSE06's shift of the edge in the film's bulk, so for one bulk their changes are r²SCAN+rVV10's own. These ideal interfaces miss our marks against measured ones, which are rough, oxidised and full of defects. Our 52 barriers with HSE06's edges are a mean of 0.6 eV (28%) off, counting three that we couldn't calculate as wholly wrong, and their changes between electrodes 0.47 eV (94%), with 71% of signs right. In GaN the Fermi level always came out too near the valence band, by up to 1.2 eV. In our own tests, HSE06 in the whole stack differed from its edges alone by a mean of 0.15 eV, and by up to 0.7 (25%). An electrode twice as thick moved two stacks' barriers by up to 0.07 eV (3%), and Quantum ESPRESSO matched VASP's PBEsol barriers to a mean of 0.01 eV (under 1%). Faces of nearly the same energy can have very different barriers, and the search can miss a lower one. Between HfO₂, Hf₀.₅Zr₀.₅O₂ and ZrO₂ on one electrode, beyond the usual shift between those films, 30% of the barriers differed by over 0.25 eV (14% of their mean), and the worst by 2.5 eV, which can reverse the change on switching. So such a difference may come from the face that was found, and not from the film or electrode."], "members": [{"member": "Mo(110)", "note": "Its cell has 80 Å², with an electrode strained by up to 6%.", "HSE06's edges on r²SCAN+rVV10's line-up": 1.43}, {"member": "Pt(111)", "note": "Its cell has 27 Å², with an electrode strained by up to 1%.", "HSE06's edges on r²SCAN+rVV10's line-up": 2.41}, {"member": "Ti-ended TiN(111)", "note": "Its cell has 27 Å², with an electrode strained by up to 7%.", "HSE06's edges on r²SCAN+rVV10's line-up": 1.24}]}, {"quantity": "the electron barrier at the top electrode, with the polarisation pointing away from it, in eV", "methods_and_checks": ["Each is a shorted, periodic stack at 0 K, relaxed in r²SCAN+rVV10 in VASP from one domain, with interfaces that the learned potential PET-MAD proposed. The other methods are single points on that structure. The electrodes are strained onto the film, by amounts and in cells that can differ between members. An alloy is one ordered arrangement. A stack with an electrode of pure Fe, Co or Ni has collinear spin, and any other has no spin, even if it's magnetic. A barrier is the distance from the Fermi level to the film's band edge, extrapolated to its outermost cations along the straight line of the electrostatic potential at its middle's atoms, whose slope is the field. In a polar (001) fluorite that line is fitted with a tail from each face, which falls to 31% a plane, so its field is the one that the middle would have without the faces' distortions. These ideal interfaces miss our marks against measured ones, which are rough, oxidised and full of defects. Our 52 barriers with HSE06's edges are a mean of 0.6 eV (28%) off, counting three that we couldn't calculate as wholly wrong, and their changes between electrodes 0.47 eV (94%), with 71% of signs right. In GaN the Fermi level always came out too near the valence band, by up to 1.2 eV. In our own tests, HSE06 in the whole stack differed from its edges alone by a mean of 0.15 eV, and by up to 0.7 (25%). An electrode twice as thick moved two stacks' barriers by up to 0.07 eV (3%), and Quantum ESPRESSO matched VASP's PBEsol barriers to a mean of 0.01 eV (under 1%). Faces of nearly the same energy can have very different barriers, and the search can miss a lower one. Between HfO₂, Hf₀.₅Zr₀.₅O₂ and ZrO₂ on one electrode, beyond the usual shift between those films, 30% of the barriers differed by over 0.25 eV (14% of their mean), and the worst by 2.5 eV, which can reverse the change on switching. So such a difference may come from the face that was found, and not from the film or electrode."], "members": [{"member": "Mo(110)", "note": "Its cell has 80 Å², with an electrode strained by up to 6%.", "r²SCAN+rVV10": 1.11, "PBEsol": 0.88, "LDA": 0.85, "RPBE": 0.98, "TASK": 1.45}, {"member": "Pt(111)", "note": "Its cell has 27 Å², with an electrode strained by up to 1%.", "r²SCAN+rVV10": 2.09, "PBEsol": 1.76, "LDA": 1.73, "RPBE": 1.87, "TASK": 2.6}, {"member": "Ti-ended TiN(111)", "note": "Its cell has 27 Å², with an electrode strained by up to 7%.", "r²SCAN+rVV10": 0.92, "PBEsol": 0.72, "LDA": 0.7, "RPBE": 0.81, "TASK": 1.2}], "agreement": {"margin": 0.05, "all methods": {"on_each_member's_sign": {"agree": 3, "disagree": 0}, "on_each_pair's_order": {"agree": 3, "disagree": 0}}, "PBEsol against r²SCAN+rVV10": {"on_each_member's_sign": {"agree": 3, "disagree": 0}, "on_each_pair's_order": {"agree": 3, "disagree": 0}, "mean_difference": -0.253, "mean_absolute_difference_as_percent_of_the_mean_size": 18.4, "mean_absolute_difference_in_changes_between_members_as_percent_of_their_mean_size": 11.1}, "LDA against r²SCAN+rVV10": {"on_each_member's_sign": {"agree": 3, "disagree": 0}, "on_each_pair's_order": {"agree": 3, "disagree": 0}, "mean_difference": -0.28, "mean_absolute_difference_as_percent_of_the_mean_size": 20.4, "mean_absolute_difference_in_changes_between_members_as_percent_of_their_mean_size": 12.0}, "RPBE against r²SCAN+rVV10": {"on_each_member's_sign": {"agree": 3, "disagree": 0}, "on_each_pair's_order": {"agree": 3, "disagree": 0}, "mean_difference": -0.153, "mean_absolute_difference_as_percent_of_the_mean_size": 11.2, "mean_absolute_difference_in_changes_between_members_as_percent_of_their_mean_size": 9.4}, "TASK against r²SCAN+rVV10": {"on_each_member's_sign": {"agree": 3, "disagree": 0}, "on_each_pair's_order": {"agree": 3, "disagree": 0}, "mean_difference": 0.377, "mean_absolute_difference_as_percent_of_the_mean_size": 27.4, "mean_absolute_difference_in_changes_between_members_as_percent_of_their_mean_size": 19.7}}}, {"quantity": "the upward polarisation in the film's middle, as a share of the bulk's at the same strain, after relaxing from the upward state", "methods_and_checks": ["Each is a shorted, periodic stack at 0 K, relaxed in r²SCAN+rVV10 in VASP from one domain, with interfaces that the learned potential PET-MAD proposed. The other methods are single points on that structure. The electrodes are strained onto the film, by amounts and in cells that can differ between members. An alloy is one ordered arrangement. A stack with an electrode of pure Fe, Co or Ni has collinear spin, and any other has no spin, even if it's magnetic. The barriers' changes on switching also miss our mark. Eight are a mean of 0.7 eV (130%) from measured ones, which is worse than guessing no change. SrRuO₃'s screening length on BaTiO₃ is 2.1 and 3.4 times two measured ones. An electrode twice as thick moved two stacks' changes by 0.05 eV (14 and 10%). Faces of nearly the same energy can have very different barriers, and the search can miss a lower one. Between HfO₂, Hf₀.₅Zr₀.₅O₂ and ZrO₂ on one electrode, beyond the usual shift between those films, 30% of the barriers differed by over 0.25 eV (14% of their mean), and the worst by 2.5 eV, which can reverse the change on switching. So such a difference may come from the face that was found, and not from the film or electrode."], "members": [{"member": "Mo(110)", "note": "Its cell has 80 Å², with an electrode strained by up to 6%.", "r²SCAN+rVV10": 1.02}, {"member": "Pt(111)", "note": "Its cell has 27 Å², with an electrode strained by up to 1%.", "r²SCAN+rVV10": 1.01}, {"member": "Ti-ended TiN(111)", "note": "Its cell has 27 Å², with an electrode strained by up to 7%.", "r²SCAN+rVV10": 1.04}]}, {"quantity": "the top electrode's electron barrier with the polarisation pointing away from it, less that with it pointing towards it, in eV", "methods_and_checks": ["Each is a shorted, periodic stack at 0 K, relaxed in r²SCAN+rVV10 in VASP from one domain, with interfaces that the learned potential PET-MAD proposed. The other methods are single points on that structure. The electrodes are strained onto the film, by amounts and in cells that can differ between members. An alloy is one ordered arrangement. A stack with an electrode of pure Fe, Co or Ni has collinear spin, and any other has no spin, even if it's magnetic. A barrier is the distance from the Fermi level to the film's band edge, extrapolated to its outermost cations along the straight line of the electrostatic potential at its middle's atoms, whose slope is the field. In a polar (001) fluorite that line is fitted with a tail from each face, which falls to 31% a plane, so its field is the one that the middle would have without the faces' distortions. A cubic electrode on a perovskite starts from one registry in both polarities, and otherwise each polarity has its own lowest interfaces. A change in their bonding can outweigh the imperfect screening, and reverse the sign. The barriers' changes on switching also miss our mark. Eight are a mean of 0.7 eV (130%) from measured ones, which is worse than guessing no change. SrRuO₃'s screening length on BaTiO₃ is 2.1 and 3.4 times two measured ones. An electrode twice as thick moved two stacks' changes by 0.05 eV (14 and 10%). Faces of nearly the same energy can have very different barriers, and the search can miss a lower one. Between HfO₂, Hf₀.₅Zr₀.₅O₂ and ZrO₂ on one electrode, beyond the usual shift between those films, 30% of the barriers differed by over 0.25 eV (14% of their mean), and the worst by 2.5 eV, which can reverse the change on switching. So such a difference may come from the face that was found, and not from the film or electrode."], "members": [{"member": "Mo(110)", "note": "Its cell has 80 Å², with an electrode strained by up to 6%.", "r²SCAN+rVV10": -0.65, "PBEsol": -0.6, "LDA": -0.58, "RPBE": -0.61, "TASK": -0.69}, {"member": "Pt(111)", "note": "Its cell has 27 Å², with an electrode strained by up to 1%.", "r²SCAN+rVV10": -0.41, "PBEsol": -0.39, "LDA": -0.36, "RPBE": -0.38, "TASK": -0.42}, {"member": "Ti-ended TiN(111)", "note": "Its cell has 27 Å², with an electrode strained by up to 7%.", "r²SCAN+rVV10": -1.2, "PBEsol": -1.08, "LDA": -1.05, "RPBE": -1.12, "TASK": -1.28}], "agreement": {"margin": 0.05, "all methods": {"on_each_member's_sign": {"agree": 3, "disagree": 0}, "on_each_pair's_order": {"agree": 3, "disagree": 0}}, "PBEsol against r²SCAN+rVV10": {"on_each_member's_sign": {"agree": 3, "disagree": 0}, "on_each_pair's_order": {"agree": 3, "disagree": 0}, "mean_difference": 0.0633, "mean_absolute_difference_as_percent_of_the_mean_size": 8.4, "mean_absolute_difference_in_changes_between_members_as_percent_of_their_mean_size": 12.7}, "LDA against r²SCAN+rVV10": {"on_each_member's_sign": {"agree": 3, "disagree": 0}, "on_each_pair's_order": {"agree": 3, "disagree": 0}, "mean_difference": 0.09, "mean_absolute_difference_as_percent_of_the_mean_size": 11.9, "mean_absolute_difference_in_changes_between_members_as_percent_of_their_mean_size": 12.7}, "RPBE against r²SCAN+rVV10": {"on_each_member's_sign": {"agree": 3, "disagree": 0}, "on_each_pair's_order": {"agree": 3, "disagree": 0}, "mean_difference": 0.05, "mean_absolute_difference_as_percent_of_the_mean_size": 6.6, "mean_absolute_difference_in_changes_between_members_as_percent_of_their_mean_size": 6.3}, "TASK against r²SCAN+rVV10": {"on_each_member's_sign": {"agree": 3, "disagree": 0}, "on_each_pair's_order": {"agree": 3, "disagree": 0}, "mean_difference": -0.0433, "mean_absolute_difference_as_percent_of_the_mean_size": 5.8, "mean_absolute_difference_in_changes_between_members_as_percent_of_their_mean_size": 8.9}}}, {"quantity": "the top electrode's effective screening length, in Å", "methods_and_checks": ["Each is a shorted, periodic stack at 0 K, relaxed in r²SCAN+rVV10 in VASP from one domain, with interfaces that the learned potential PET-MAD proposed. The other methods are single points on that structure. The electrodes are strained onto the film, by amounts and in cells that can differ between members. An alloy is one ordered arrangement. A stack with an electrode of pure Fe, Co or Ni has collinear spin, and any other has no spin, even if it's magnetic. A barrier is the distance from the Fermi level to the film's band edge, extrapolated to its outermost cations along the straight line of the electrostatic potential at its middle's atoms, whose slope is the field. In a polar (001) fluorite that line is fitted with a tail from each face, which falls to 31% a plane, so its field is the one that the middle would have without the faces' distortions. The effective screening length is ε₀ times the barrier's change on switching, over the displacement field's. A cubic electrode on a perovskite starts from one registry in both polarities, and otherwise each polarity has its own lowest interfaces. A change in their bonding can outweigh the imperfect screening, and reverse the sign. The barriers' changes on switching also miss our mark. Eight are a mean of 0.7 eV (130%) from measured ones, which is worse than guessing no change. SrRuO₃'s screening length on BaTiO₃ is 2.1 and 3.4 times two measured ones. An electrode twice as thick moved two stacks' changes by 0.05 eV (14 and 10%). Faces of nearly the same energy can have very different barriers, and the search can miss a lower one. Between HfO₂, Hf₀.₅Zr₀.₅O₂ and ZrO₂ on one electrode, beyond the usual shift between those films, 30% of the barriers differed by over 0.25 eV (14% of their mean), and the worst by 2.5 eV, which can reverse the change on switching. So such a difference may come from the face that was found, and not from the film or electrode."], "members": [{"member": "Mo(110)", "note": "Its cell has 80 Å², with an electrode strained by up to 6%.", "r²SCAN+rVV10": -0.023}, {"member": "Pt(111)", "note": "Its cell has 27 Å², with an electrode strained by up to 1%.", "r²SCAN+rVV10": -0.015}, {"member": "Ti-ended TiN(111)", "note": "Its cell has 27 Å², with an electrode strained by up to 7%.", "r²SCAN+rVV10": -0.041}]}, {"quantity": "the field along the polarisation, in MV/cm", "methods_and_checks": ["Each is a shorted, periodic stack at 0 K, relaxed in r²SCAN+rVV10 in VASP from one domain, with interfaces that the learned potential PET-MAD proposed. The other methods are single points on that structure. The electrodes are strained onto the film, by amounts and in cells that can differ between members. An alloy is one ordered arrangement. A stack with an electrode of pure Fe, Co or Ni has collinear spin, and any other has no spin, even if it's magnetic. A barrier is the distance from the Fermi level to the film's band edge, extrapolated to its outermost cations along the straight line of the electrostatic potential at its middle's atoms, whose slope is the field. In a polar (001) fluorite that line is fitted with a tail from each face, which falls to 31% a plane, so its field is the one that the middle would have without the faces' distortions. A cubic electrode on a perovskite starts from one registry in both polarities, and otherwise each polarity has its own lowest interfaces. A change in their bonding can outweigh the imperfect screening, and reverse the sign. The barriers' changes on switching also miss our mark. Eight are a mean of 0.7 eV (130%) from measured ones, which is worse than guessing no change. SrRuO₃'s screening length on BaTiO₃ is 2.1 and 3.4 times two measured ones. An electrode twice as thick moved two stacks' changes by 0.05 eV (14 and 10%). Faces of nearly the same energy can have very different barriers, and the search can miss a lower one. Between HfO₂, Hf₀.₅Zr₀.₅O₂ and ZrO₂ on one electrode, beyond the usual shift between those films, 30% of the barriers differed by over 0.25 eV (14% of their mean), and the worst by 2.5 eV, which can reverse the change on switching. So such a difference may come from the face that was found, and not from the film or electrode."], "members": [{"member": "Mo(110)", "note": "Its cell has 80 Å², with an electrode strained by up to 6%.", "r²SCAN+rVV10": 3.65, "PBEsol": 3.35, "LDA": 3.23, "RPBE": 3.44, "TASK": 3.89}, {"member": "Pt(111)", "note": "Its cell has 27 Å², with an electrode strained by up to 1%.", "r²SCAN+rVV10": 2.29, "PBEsol": 2.16, "LDA": 2.03, "RPBE": 2.12, "TASK": 2.36}, {"member": "Ti-ended TiN(111)", "note": "Its cell has 27 Å², with an electrode strained by up to 7%.", "r²SCAN+rVV10": 6.73, "PBEsol": 6.09, "LDA": 5.91, "RPBE": 6.3, "TASK": 7.19}], "agreement": {"margin": 0.3, "all methods": {"on_each_member's_sign": {"agree": 3, "disagree": 0}, "on_each_pair's_order": {"agree": 3, "disagree": 0}}, "PBEsol against r²SCAN+rVV10": {"on_each_member's_sign": {"agree": 3, "disagree": 0}, "on_each_pair's_order": {"agree": 3, "disagree": 0}, "mean_difference": -0.357, "mean_absolute_difference_as_percent_of_the_mean_size": 8.4, "mean_absolute_difference_in_changes_between_members_as_percent_of_their_mean_size": 11.5}, "LDA against r²SCAN+rVV10": {"on_each_member's_sign": {"agree": 3, "disagree": 0}, "on_each_pair's_order": {"agree": 3, "disagree": 0}, "mean_difference": -0.5, "mean_absolute_difference_as_percent_of_the_mean_size": 11.8, "mean_absolute_difference_in_changes_between_members_as_percent_of_their_mean_size": 12.6}, "RPBE against r²SCAN+rVV10": {"on_each_member's_sign": {"agree": 3, "disagree": 0}, "on_each_pair's_order": {"agree": 3, "disagree": 0}, "mean_difference": -0.27, "mean_absolute_difference_as_percent_of_the_mean_size": 6.4, "mean_absolute_difference_in_changes_between_members_as_percent_of_their_mean_size": 5.9}, "TASK against r²SCAN+rVV10": {"on_each_member's_sign": {"agree": 3, "disagree": 0}, "on_each_pair's_order": {"agree": 3, "disagree": 0}, "mean_difference": 0.257, "mean_absolute_difference_as_percent_of_the_mean_size": 6.1, "mean_absolute_difference_in_changes_between_members_as_percent_of_their_mean_size": 8.8}}}]}